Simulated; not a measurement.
{"formula": "MgHf2Zr", "space_group": "P4/mmm", "property": "optical response and colour of a metal", "method": {"name": "r²SCAN", "program": "dft", "known_error": "In our tests on 21 metals, its reflectance near 633 nm missed the measured one by 4 percentage points in the median, but by 19 to 28 in copper, TiN and AuAl₂, and in an earlier test by 38 in VN."}, "notes": ["The spectrum is that of independent particles, without local fields or spin–orbit coupling. The free electrons' damping isn't calculated, but taken as 0.1 eV. The transitions between bands are smeared by 0.1 eV, and their lifetimes, which would smooth peaks and dips, are left out.", "A reflectance is a flat surface's at normal incidence, and the colour is that of its mirror reflection in daylight. They and ε are means over polarisations. The film is free-standing and has that mean ε, and the sunlight is AM1.5G. The sphere is far smaller than the wavelength, and a value for a range is a mean over photon energy.", "The lowest plasmon is taken as the first energy at which ε₁ rises through zero with an ε₂ under 2, or under 5 if that zero is sharp. The strongest peak of energy loss can lie far higher. Over 8 eV ε₁ often grazes zero, so the plasmon can be many eV wide, and another zero could have counted. Its energy hasn't been tested against measurement."], "values": {"unscreened_plasma_energy_of_free_electrons_eV": 4.01, "least_unscreened_plasma_energy_over_polarisations_eV": 3.07, "polarisation_of_plasmon_and_onset": "across c", "lowest_plasmon_eV": 14.78, "interband_onset_eV": null, "reflectance_percent": {"450 nm": 56, "550 nm": 56, "633 nm": 62, "650 nm": 63}, "permittivity_at_633_nm": {"ε1": -7.6, "ε2": 20}, "interband_ε2": {"0.5 eV": 63, "0.75 eV": 45, "1 eV": 41, "1.25 eV": 39, "1.5 eV": 35, "2 eV": 19, "3 eV": 14, "5 eV": 6.2}, "plasmonic_quality_−ε1/ε2_at_633_nm": 0.38, "colour_CIELAB": {"L*": 80, "a*": 4, "b*": 2, "C*": 4}, "sunlight_absorbed_by_an_opaque_piece_percent": 38, "daylight_through_a_10_nm_film_percent": 25, "width_of_hyperbolic_range_eV": 0.0, "absorption_of_a_small_sphere_in_water_um2_per_um3": {"400 to 700 nm": 16, "700 to 1350 nm": 4.1}, "mean_interband_ε2_from_800_to_2500_nm": 44}, "structure": {"cell": {"a": 3.137, "c": 9.158}, "sites": [["Mg", "1a", 0, 0, 0], ["Hf", "2h", 0.5, 0.5, 0.2567], ["Zr", "1b", 0, 0, 0.5]], "relaxed_in": "r²SCAN", "starting_structure": "a calculated one from the Alexandria database"}, "ground_state": {"method": "r²SCAN", "program": "dft", "energy_above_hull_meV_per_atom": 93, "magnetic_order": "none"}, "notes_on_the_results": {"notes": ["The free electrons' plasma energy is 4.01 eV (4.4 across c and 3.1 along c). The plasmon is given for light polarised across c, where the crystal conducts best. With the transitions between bands, the lowest plasmon lies at 14.78 eV, where that polarisation's ε₁ rises through zero and ε₂, with the free electrons' part, is 0.63.", "For light polarised across c, the ε₂ of the transitions between bands is already over 1 at 0.3 eV, the lowest energy that is looked at, so no onset is given. A clear window, in which it stays under 1 just above the plasmon, is looked for only where the plasmon lies under 5 eV.", "At 633 nm, depending on the polarisation, it reflects 61% across c and 64% along c, a contrast of 2 points by the unrounded values.", "The absorption of a small sphere of it in water has no strong, clear peak between 0.5 and 5 eV, but rises to 81 μm² per μm³ by 5 eV. The sphere's plasmon needs ε₁ near −3.5 and a small ε₂.", "From 0.39 eV to 1.34 eV, ε₁ is negative for one polarisation and positive for another, and that is the widest of several such stretches. But to count as hyperbolic it has to be larger in size than ε₂ in both, and no such range is 0.05 eV wide. Within that stretch it comes nearest at 0.79 eV, where ε is −18 + 45i across c and 20 + 48i along c."]}, "run_times": {"this_property": ["r²SCAN single point with independent-particle optics (4 atoms, 726 k-points, 363-point k-mesh for the optics, 80 bands, k·p interpolation between the k-points): 81 s on 4 vCPUs (Intel Xeon)."]}}